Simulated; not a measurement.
{"material": "amorphous Si₆₃Sc₂₇Ti₁₀ oxynitride with 19% N", "family": "silicate, aluminate and oxynitride glasses", "design": {"Al": 0, "Mg": 0, "Sr": 0, "La": 0, "Y": 0, "Sc": 27, "Ta": 0, "Ti": 10, "nitrogen": 19}, "nominal_atomic_percent": {"Si": 23.31, "Sc": 9.99, "Ti": 3.7, "O": 51.03, "N": 11.97}, "method": "A learned potential (a NEP fitted to r²SCAN) cooled 16 melts of about 401 atoms from 3901 K at 7 K/ps in LAMMPS. Anions were kept from pairing in the melts, and any percentage of N in the name is of the anions. The densities and neighbours are the potential's, at 300 K, over the 16 that stayed amorphous. The mean coordination counts the anions around a cation, which lie within 2.75 Å of Sc, 2.1 Å of Si and 2.55 Å of Ti, or 0.1 Å more for nitrogen. The neighbours are counted in the same way. The rest are means over small cells, which the potential quenched faster. r²SCAN in the DFT code relaxed the atoms without spin, in a cell whose volume the potential had set, and HSE06 was run on the result. A gap lies between a cell's highest filled and lowest empty levels at Γ, so tail and defect states count. The formation energy is from the elements' crystals and O₂ and N₂ molecules, with no correction. The quench is many orders of magnitude faster than any real melt's, and the glass has no hydrogen or pores, so a deposited film may be denser or lighter. This composition may crystallise, unmix or lose nitrogen when it is really melted.", "check_against_measurements": {"summary": "This method's density was compared with 56 measurements on bulk silicate, aluminate and oxynitride glasses, of which 23 were new after the potential's last refit. It was 4% low on average and 11% low at worst, in the only glass with Ta, and a change between two glasses was off by 3.7% (root mean square). Only one glass had Ti, and every one with nitrogen also had Mg, Sr, Sc, Y or La. The number density is the same quantity over the known mean mass, so it has the same errors. No deposited film was compared, and nor was any gap, formation energy or coordination number.", "properties": {"density": {"bar": "met", "least_change_taken_as_resolved": "8%"}, "number density": {"bar": "met", "least_change_taken_as_resolved": "8%"}}}, "density_g_per_cm3": {"mean": 2.876, "standard_error": 0.012}, "atoms_per_nm3": {"mean": 76.458, "standard_error": 0.32}, "mean_coordination": {"mean": 4.52, "standard_error": 0.01}, "formation_energy_ev_per_atom": {"mean": -2.728, "standard_error": 0.011}, "r2scan_gap_ev": {"mean": 2.627, "standard_error": 0.198}, "hse06_gap_ev": {"mean": 3.751, "standard_error": 0.21}, "each_glass_density_g_per_cm3": [2.827, 2.857, 2.992, 2.914, 2.868, 2.816, 2.91, 2.868, 2.804, 2.895, 2.84, 2.825, 2.91, 2.898, 2.899, 2.889], "neighbours": {"Sc": {"O": {"number": 4.708, "distance_angstrom": 2.163}, "N": {"number": 0.884, "distance_angstrom": 2.258}}, "Si": {"O": {"number": 2.934, "distance_angstrom": 1.639}, "N": {"number": 1.07, "distance_angstrom": 1.721}}, "Ti": {"O": {"number": 3.529, "distance_angstrom": 1.957}, "N": {"number": 1.345, "distance_angstrom": 1.98}}}, "small_cells": {"asked": 6, "relaxed": 6, "with_hse06": 6, "whose_relaxation_ended_early": 0, "with_crystalline_order": 0}, "run_times": ["a learned potential's quench at 7 K/ps in LAMMPS, 4 melts to a run, 4 runs (400 atoms): 3,738 to 4,375 s each on 4 vCPUs (AMD EPYC).", "a learned potential's quench of 6 small cells in LAMMPS (81 atoms): 361 s on 4 vCPUs (AMD EPYC).", "r²SCAN relaxation, 6 runs (79 to 81 atoms): 25 to 68 s each on 16 vCPUs (AMD EPYC, Intel Xeon).", "r²SCAN single point, 6 runs (79 to 81 atoms): 6 to 19 s each on 16 vCPUs (AMD EPYC, Intel Xeon).", "HSE06 single point, 6 runs (79 to 81 atoms): 13 to 21 s each on 16 vCPUs (AMD EPYC)."]}